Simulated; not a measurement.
{"property": "binding energies and charge levels of a defect pair", "host": "silicon", "formula": "Si", "space_group": "Fd-3m", "defect": "a vacancy of Si next to an interstitial F", "symbol": "v_Si–F_i", "method": "The defects' values and the gaps are calculated by DFT, and not measured. The main ones are the hybrid HSE06's, with r²SCAN's beside them where those were obtained. The program is the DFT code (and for some runs version 0.2.0), a plane-wave PAW code, at 420 eV, with one mean-value k-point in each supercell. In every functional the cell is held at r²SCAN's lattice, and the host's sites and the distances between them are r²SCAN's. At each charge r²SCAN relaxed many starts in the small cell (sites, bonds made or broken, spins and random moves), and the best of those in the main cell. HSE06 then relaxed the best few at the charges that might be stable, with further starts where a carrier might settle on one atom. In the main cell the lowest states' energies add r²SCAN's change from that k-point to a 2×2×2 mesh. Charged cells have Kumagai and Oba's correction (Phys. Rev. B 89, 195205), by our own code, with the static permittivity. Band edges are the perfect crystal's in the same functional, a hybrid's from a coarse mesh plus r²SCAN's change to a fine one, and they aren't shifted to the measured gap. As a check of the size, r²SCAN's lowest structures were relaxed again in the large cell. There is no spin–orbit coupling, dispersion term or vibrational energy. Each run's spin is collinear and fixed. Open shells with no net spin were tried only on dangling bonds in a covalent crystal, or where some moments had turned over by themselves. Holes on separate anions were mostly tried only with parallel spins, so their net spin is undecided.", "known_error": "Against 60 measured levels of pairs, most of them in Si and none a deep one in an oxide, this method's HSE06 missed by 0.09 eV on average and by at most 0.42, so close levels or spins may be in the wrong order, and 14 of the 60 came out metastable or at or beyond a band's edge. Against 18 measured binding energies HSE06 missed by 0.21 eV on average and by at most 0.74, nearly always binding too strongly. Other functionals' values weren't checked against measurements. Levels in wide-gap oxides and nitrides are probably less sure, since they move with the share of exact exchange. The large cell moved about 95% of r²SCAN's levels and bindings by 0.09 eV or less, though it tends to move a layered host's further. Searching 61 defects again, with three times the random moves, found a lower state in HSE06 for 5 of them, by 0.2 to 0.5 eV, and at 7 of 183 stable charges.", "definitions": "The two parts are nearest neighbours of their kinds of site, and an interstitial lies beside its partner or on an atom beside it. A binding energy is the separate parts' energy less the pair's, so it's positive where they attract. At a fixed charge the parts share it in the cheapest way that their counted states allow, which may leave a hole (h⁺) or an electron (e⁻) to the crystal. At a given Fermi level each has its own stable charge, and electrons come and go at that level. A neutral defect is the lowest of its neutral state and its charged ones with their carriers given to the crystal, at the band's edge or self-trapped. Each charge has the lowest sites, shape and spin that were found for it, so a level may join states on unlike sites. Levels are thermodynamic. Stable charges, structures and unlabelled values are HSE06's. A level at or just beyond an edge is of a localised state, and may lie inside the real gap, above all where HSE06's is too narrow. Another functional's values are for the same charges, from its own valence band, and may lie outside its own gap. They're left out where no such state was obtained in it, or its lowest isn't counted. A state isn't counted if a carrier has over 30% of its weight spread on the far half of the atoms, so shallow, hydrogen-like levels are missing, and such a donor or acceptor shows as charged across the gap. Nor is one in which the host breaks down at an extreme charge, by joining its anions with more holes than the parts bring or by further atoms leaving their sites, though most that have a milder charge's shape do count, as do most pairs with v_O at +2. Such states weren't searched in full. A state's energy is its cell's less the perfect cell's, with its electrons exchanged at the valence band's top and no reservoir for its atoms. Its nearest atoms are in Å from its middle. An atom's moment is the spin in its share of the cell, which can be a neighbour's dangling bond's. A small v is a vacancy.", "notes_with_values_in_HSE06_unless_they_name_another_method": ["Some of these results are doubtful; see the notes after them."], "band_gap_eV": {"HSE06": 1.14, "r2SCAN": 0.77}, "binding_energies": {"at_fixed_charge": [{"reaction": "v_Si(0) + F_i(+1) → v_Si–F_i(+1)", "binding_eV": {"HSE06": 2.22, "r2SCAN": 2.3, "r2SCAN_in_the_large_cell": 2.28}}, {"reaction": "v_Si(-1) + F_i(+1) → v_Si–F_i(0)", "binding_eV": {"HSE06": 2.56, "r2SCAN": 2.56, "r2SCAN_in_the_large_cell": 2.53}}, {"reaction": "v_Si(0) + F_i(-1) → v_Si–F_i(-1)", "binding_eV": {"HSE06": 2.52, "r2SCAN": 2.51, "r2SCAN_in_the_large_cell": 2.49}}], "by_fermi_level_in_HSE06": [{"fermi_level": "the valence band's top", "reaction": "v_Si(+2) + F_i(+1) + 2 e⁻ → v_Si–F_i(+1)", "binding_eV": {"HSE06": 1.98}}, {"fermi_level": "mid-gap", "reaction": "v_Si(0) + F_i(+1) + e⁻ → v_Si–F_i(0)", "binding_eV": {"HSE06": 2.42}}, {"fermi_level": "the conduction band's bottom", "reaction": "v_Si(-2) + F_i(-1) → v_Si–F_i(-1) + 2 e⁻", "binding_eV": {"HSE06": 1.93}}], "between_neutral_defects_in_HSE06": {"binding_eV": {"HSE06": 2.99}, "with_their_carriers_in_the_crystal": ["F_i(+1)"]}}, "stable_charges_in_HSE06": [1, 0, -1], "charge_transition_levels": [{"transition": "(+1/0)", "above_valence_band_eV": {"HSE06": 0.37, "r2SCAN": 0.2, "r2SCAN_in_the_large_cell": 0.23}, "below_conduction_band_in_HSE06_eV": 0.77}, {"transition": "(0/-1)", "above_valence_band_eV": {"HSE06": 0.94, "r2SCAN": 0.68, "r2SCAN_in_the_large_cell": 0.68}, "below_conduction_band_in_HSE06_eV": 0.21}], "parts_alone": {"v_Si": {"stable_charges_in_HSE06": [2, 1, 0, -1, -2], "charge_transition_levels": [{"transition": "(+2/+1)", "above_valence_band_eV": {"HSE06": 0.09, "r2SCAN": -0.12, "r2SCAN_in_the_large_cell": -0.12}, "below_conduction_band_in_HSE06_eV": 1.05}, {"transition": "(+1/0)", "above_valence_band_eV": {"HSE06": 0.15, "r2SCAN": 0.06, "r2SCAN_in_the_large_cell": 0.08}, "below_conduction_band_in_HSE06_eV": 1.0}, {"transition": "(0/-1)", "above_valence_band_eV": {"HSE06": 0.71, "r2SCAN": 0.46, "r2SCAN_in_the_large_cell": 0.48}, "below_conduction_band_in_HSE06_eV": 0.43}, {"transition": "(-1/-2)", "above_valence_band_eV": {"HSE06": 0.99, "r2SCAN": 0.79, "r2SCAN_in_the_large_cell": 0.75}, "below_conduction_band_in_HSE06_eV": 0.16}]}, "F_i": {"stable_charges_in_HSE06": [1, -1], "charge_transition_levels": [{"transition": "(+1/-1)", "above_valence_band_eV": {"HSE06": 0.8, "r2SCAN": 0.55, "r2SCAN_in_the_large_cell": 0.56}, "below_conduction_band_in_HSE06_eV": 0.34}]}}, "states": [{"method": "HSE06, with r²SCAN's change to the finer mesh in its energy", "charge": 2, "stable_for_fermi_levels_eV": null, "net_spin_μB": 1, "structure": "One F lies 0.81 Å from a 4-fold site of Si, with 1 Si at 1.65 Å. Its largest moments, in μB, are 0.23 on Si, 0.23 on Si and 0.23 on Si.", "energy_eV": {"HSE06": -169.046}, "of_which_Kumagai_Oba_correction_eV": 0.308}, {"method": "HSE06, with r²SCAN's change to the finer mesh in its energy", "charge": 1, "stable_for_fermi_levels_eV": [0.0, 0.37], "net_spin_μB": 0, "structure": "One F lies between the sites, with 1 Si at 1.65 Å. A 4-fold site of Si is empty, 1.03 Å from the F.", "energy_eV": {"HSE06": -169.224}, "of_which_Kumagai_Oba_correction_eV": 0.062, "nearest_atoms": ["F 0.19 0.20 0.43", "Si 1.25 1.25 1.13", "Si 1.00 -1.45 -1.87", "Si -1.45 0.99 -1.87", "Si -1.75 -1.76 1.11", "Si -0.18 2.60 2.37", "Si 2.60 -0.18 2.37"], "next_state_found": {"method": "HSE06", "higher_by_eV": {"HSE06": 0.29}, "net_spin_μB": 2, "structure": "One F lies 0.88 Å from a 4-fold site of Si, with 1 Si at 1.64 Å. Its largest moments, in μB, are 0.58 on Si, 0.58 on Si, 0.12 on F and 0.10 on Si."}}, {"method": "HSE06, with r²SCAN's change to the finer mesh in its energy", "charge": 0, "stable_for_fermi_levels_eV": [0.37, 0.94], "net_spin_μB": 1, "structure": "One F lies between the sites, with 1 Si at 1.63 Å. A 4-fold site of Si is empty, 1.07 Å from the F. Its largest moments, in μB, are 0.56 on Si.", "energy_eV": {"HSE06": -168.853}, "of_which_Kumagai_Oba_correction_eV": 0, "nearest_atoms": ["F 0.25 0.25 0.40", "Si 1.26 1.26 1.19", "Si 0.78 -1.35 -1.84", "Si -1.35 0.78 -1.84", "Si -1.73 -1.73 1.03", "Si -0.23 2.55 2.43", "Si 2.55 -0.23 2.42", "Si 2.50 2.50 -0.38"], "next_state_found": {"method": "HSE06, with r²SCAN's change to the finer mesh in its energy", "higher_by_eV": {"HSE06": 0.03}, "net_spin_μB": 1, "structure": "One F lies 0.96 Å from a 4-fold site of Si, with 1 Si at 1.63 Å. Its largest moments, in μB, are 0.53 on Si, 0.46 on Si and -0.39 on Si. With opposed moments it may be a broken-symmetry stand-in, in which case the true spin state and the gaps to other spins may differ."}}, {"method": "HSE06, with r²SCAN's change to the finer mesh in its energy", "charge": -1, "stable_for_fermi_levels_eV": [0.94, 1.14], "net_spin_μB": 2, "structure": "One F lies between the sites, with 1 Si at 1.62 Å. A 4-fold site of Si is empty, 1.05 Å from the F. Its largest moments, in μB, are 0.38 on Si, 0.37 on Si and 0.36 on Si.", "energy_eV": {"HSE06": -167.915}, "of_which_Kumagai_Oba_correction_eV": 0.132, "nearest_atoms": ["F 0.30 0.31 0.30", "Si 1.24 1.24 1.24", "Si 0.92 -1.65 -1.63", "Si -1.65 0.92 -1.64", "Si -1.64 -1.65 0.92", "Si -0.29 2.48 2.49", "Si 2.49 2.48 -0.29", "Si 2.49 -0.30 2.49"], "next_state_found": {"method": "HSE06, with r²SCAN's change to the finer mesh in its energy", "higher_by_eV": {"HSE06": 0.08}, "net_spin_μB": 0, "structure": "One F lies between the sites, with 1 Si at 1.62 Å. A 4-fold site of Si is empty, 1.17 Å from the F."}}, {"method": "HSE06, with r²SCAN's change to the finer mesh in its energy", "charge": -2, "stable_for_fermi_levels_eV": null, "net_spin_μB": 1, "structure": "One F lies between the sites, with 1 Si at 1.61 Å. A 4-fold site of Si is empty, 1.12 Å from the F. Its largest moments, in μB, are 0.25 on Si and 0.24 on Si.", "energy_eV": {"HSE06": -166.452}, "of_which_Kumagai_Oba_correction_eV": 0.449}], "search": {"charges_tried": [-3, -2, -1, 0, 1, 2, 3], "r2SCAN_relaxations_in_the_small_cell": 406, "r2SCAN_relaxations_in_the_main_cell": 50, "HSE06_relaxations": 16}, "host_crystal": {"lattice": "relaxed in r²SCAN", "primitive_cell_Å": ["0.0000 2.7221 -2.7221", "-2.7221 -2.7221 0.0000", "0.0000 2.7221 2.7221"], "atoms_Å": ["Si -2.0415 0.6805 -2.0416", "Si -0.6805 2.0416 2.0416"], "static_permittivity_in_r2SCAN_xx_yy_zz": [11.7, 11.7, 11.7], "supercells": {"small": {"atoms": 64, "nearest_image_Å": 10.9}, "main": {"atoms": 216, "nearest_image_Å": 16.3, "matrix": [[-3, -6, -3], [-3, 0, 3], [-3, 0, -3]], "k_point": [0.23, -0.23, -0.25]}, "large": {"atoms": 512, "nearest_image_Å": 21.8}}}, "notes_on_the_results": {"notes_with_values_in_HSE06_unless_they_name_another_method": ["v_Si–F_i(-1) has another spin within 0.1 eV, so its spin is undecided.", "v_Si(0) has another spin within 0.1 eV, so its spin is undecided.", "v_Si(-1) has another spin within 0.1 eV, so its spin is undecided.", "v_Si(-2) has more of the host's atoms off their sites than at 0, so its further carriers may be held by the rearranged host as much as by the defect."]}, "run_times": ["search of many r²SCAN relaxations, four at a time, in the small cell, 12 runs (63 to 65 atoms): 428 to 1,145 s each on 16 vCPUs (AMD EPYC).", "r²SCAN relaxation, in the main cell, 51 runs: 70 to 9,150 s each on 8 vCPUs (AMD EPYC, Intel Xeon).", "HSE06 band edges, in the primitive cell (2 atoms): 7 s on 32 vCPUs (AMD EPYC).", "r²SCAN band edges, in the primitive cell, 2 runs (2 atoms): 6 to 14 s each on 32 vCPUs (AMD EPYC).", "HSE06 relaxation, in the main cell, 17 runs: 7 to 23 s each on one H100.", "r²SCAN single point, in the main cell on 2×2×2 k-points, 19 runs: 87 to 380 s each on 16 vCPUs (AMD EPYC).", "r²SCAN single point, in the main cell, 8 runs: 50 to 155 s each on 8 vCPUs (AMD EPYC).", "r²SCAN relaxation, in the large cell: 113 s on 32 vCPUs (AMD EPYC).", "r²SCAN relaxation, in the large cell, 4 runs: 10 to 16 s each on one H100."]}